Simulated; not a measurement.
{"formula": "La2IrGa12", "space_group": "P4/nbm", "property": "Mössbauer parameters", "of": {"nucleus": "193Ir"}, "method": {"name": "r²SCAN", "program": "dft", "known_error": "These runs use's own PAW data, which differ from the ground state's."}, "notes": ["Spin–orbit coupling is left out, which can move the gradients at and beside Ir. In our tests it moved some heavy elements' by next to nothing, and Bi's in Bi₂Se₃ by over half."], "structure": {"origin_choice": 2, "cell": {"a": 6.11, "c": 15.724}, "sites": [["La", "4h", 0.75, 0.25, 0.2416], ["Ir", "2c", 0.75, 0.25, 0], ["Ga", "4g", 0.25, 0.25, 0.1838], ["Ga", "4g", 0.25, 0.25, 0.3404], ["Ga", "8m", -0.0001, 1.0001, 0.0853], ["Ga", "8m", 0.0498, 0.9502, 0.4263]], "relaxed_in": "r²SCAN", "starting_structure": "a calculated one from the Alexandria database"}, "values": {"sites": {"Ir": {"isomer_shift_mm_per_s": 0.0, "quadrupole_splitting_mm_per_s": 0.33, "Vzz_1e21_V_per_m2": 2.14, "asymmetry": 0, "Vzz_axis": "along c"}}}, "ground_state": {"method": "r²SCAN", "program": "dft", "energy_above_hull_meV_per_atom": 4, "magnetic_order": "none"}, "notes_on_the_results": {"notes": ["The parameters are for atoms at rest. Velocities are for the γ ray of 73 keV. The splitting has the sign of eQVzz, for the ground level's tabulated quadrupole moment Q of +751 mb (Stone, IAEA, INDC(NDS)-0833, 2021).", "At Ir, a coarser mesh of k-points changes the quadrupole splitting by 0.03 mm/s.", "By Löwdin's projections in the DFT code, Ir's d orbitals hold 8.16 electrons, and dxy + dx²−y² − (dxz + dyz)/2 − dz² is −0.01, with z along the axis of Vzz. These counts move charge from anions to cations, so they compare only between sites with like neighbours, and to about 0.03 electron. A positive imbalance makes Vzz more positive, but uneven p orbitals, which aren't counted, often outweigh it.", "The isomer shift is against Ir metal, from the density at the nucleus by a straight line that is fitted to the measured shifts of 7 sites. So few sites make the known error itself unsure, and five of them are complex ions, which we calculated in salts of our own choice."]}, "run_times": {"this_property": ["r²SCAN single point with electric field gradients (30 atoms, 196 k-points): 4.5 min on 4 vCPUs (Intel Xeon).", "r²SCAN single point with electric field gradients on a coarser k-mesh as a check (30 atoms, 100 k-points): 41 s on 4 vCPUs (Intel Xeon).", "r²SCAN single point (30 atoms, 144 k-points): 55 s on 16 vCPUs (Intel Xeon).", "Together these used 35 vCPU-minutes."]}}